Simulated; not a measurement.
{"material": "amorphous Sb₄₈In₂₀Se₃₂", "family": "infrared chalcogenide glasses", "design": {"base": "Sb", "second": "In", "second_percent": 20, "third": "Se", "third_percent": 32, "fourth": null, "fourth_percent": 0}, "nominal_atomic_percent": {"In": 20.0, "Sb": 48.0, "Se": 32.0}, "method": "One cell of this glass, which learned potentials quenched from the melt and DFT then relaxed. One cell's values scatter about the glass's. The melts were cooled under a load, which was chosen to bring six trial glasses near their measured densities. So fast a quench leaves more disorder than a real glass has, and the composition may really crystallise or unmix. The cells were relaxed in r²SCAN+rVV10 at one k-point, without spin, first by VASP and then more tightly by our DFT code, which moved this cell's atoms by up to 1.05 Å. The density, the neighbours, the spectrum and HSE06's levels are our DFT code's, of the cells as it left them. The moduli, the formation energy and any dielectric constant are VASP's, of the cells as VASP had left them. A cell counts as relaxed if no force is over 0.15 eV/Å. A learned potential proposes how the ions follow a strain or a field, and directions in which it slides are pinned. That can leave one cell's modulus a fifth too high. The moduli are Voigt's averages, an upper bound. Neighbours are counted within 0.4 Å of the sum of their covalent radii but not across four-membered rings, and their means are over the atoms. The mean bond length averages each kind of bond's median. The formation energy is from the elements' crystals and molecules, whose runs had their own cutoff and k-meshes, with no correction. The electrons' responses are plain r²SCAN's. The spectrum is our DFT code's, of independent electrons on a 2×2×2 mesh, with the empty bands raised by HSE06's shift. Tauc's line is fitted where α is 100,000 to 400,000 per cm. The index is at 1550 nm, from that spectrum alone. The index leaves out the defects' absorption, below the Tauc gap or under 0.25 eV in r²SCAN. A nearly gapless cell's index can be a fifth from the others'. In plain r²SCAN this cell's gap is 0.49 eV at Γ, but 0.23 eV on the spectrum's mesh, so a gap at Γ overstates its band gap.", "check_against_measurements": {"summary": "Against measurements on chalcogenide films and glasses, this method's mean error, and its root-mean-square error in a change, were: density 3% low and 4% (32 cases, and 1 with no value); Young's modulus 14% low and 20% (32 cases); index 7% high and 11% (18 cases); dielectric constant κ 4% high and 24% (8 cases, and 2 with no value); Tauc gap 22% low and 29% (27 cases). Over amorphous materials of all sorts, they were 1% high and 2% for 50 bond lengths, and 1% high and 13% for 53 coordination numbers. Between like materials the Tauc gap did no better than predicting no change. There were too few cases to judge dielectric constant κ. No formation energy or thermal conductivity was compared. The check didn't have our DFT code's relaxation, spectra and levels, so the errors with those are untested.", "properties": {"density": {"bar": "met", "least_change_taken_as_resolved": "10%"}, "Young's modulus": {"bar": "missed, with an error in a change of 20%, against a bar of 13% and 44% for predicting no change", "least_change_taken_as_resolved": "22%"}, "refractive index": {"bar": "missed, with an error in a change of 11%, against a bar of 3.5% and 22% for predicting no change", "least_change_taken_as_resolved": "13%"}, "mean bond length": {"bar": "missed, with an error in a change of 2.7% among films, against a bar of 2% and 22% for predicting no change", "least_change_taken_as_resolved": "4%"}, "mean coordination number": {"bar": "missed, with an error in a change of 13% (15% among films), against a bar of 10% and 69% for predicting no change", "least_change_taken_as_resolved": "17%"}}, "failed": {"Tauc gap, between like materials": "an error in a change of 29%, against a bar of 9% and 24% for predicting no change"}}, "atoms_in_the_cell": {"In": 20, "Sb": 48, "Se": 32}, "density_g_per_cm3": 5.9, "youngs_modulus_gpa": null, "mean_coordination": 3.3, "mean_bond_length_angstrom": 2.786, "formation_energy_ev_per_atom": -0.184, "refractive_index": 5.001, "tauc_gap_ev": 0.389, "bulk_modulus_gpa": null, "shear_modulus_gpa": null, "hse06_gap_between_levels_at_gamma_ev": 0.647, "failures": ["It gave no response to a field. As VASP had left it, its gap in r²SCAN is under 0.25 eV, which is too narrow for a finite field."], "structure_from_the_learned_potential": {"cubic_cell_side_angstrom": 14.225, "positions_angstrom": {"In": [[6.058, 2.449, 6.982], [2.623, 4.952, 5.534], [3.362, 10.149, 11.193], [5.69, 9.617, 0.205], [5.939, 13.689, 9.599], [6.786, 13.497, 5.06], [10.238, 3.753, 2.577], [3.762, 5.719, 1.957], [10.501, 5.434, 6.462], [6.487, 6.185, 4.654], [11.751, 7.327, 1.354], [12.317, 0.216, 3.904], [2.508, 11.615, 6.118], [14.19, 13.67, 14.223], [9.596, 9.989, 13.193], [2.565, 14.049, 11.553], [4.94, 6.88, 12.0], [0.757, 3.042, 2.339], [3.253, 1.154, 4.561], [14.077, 10.105, 3.632]], "Sb": [[10.665, 13.182, 8.045], [6.784, 4.287, 10.617], [5.254, 13.216, 2.657], [13.841, 14.143, 6.299], [12.951, 6.055, 4.962], [7.997, 7.495, 8.449], [10.396, 0.096, 14.131], [10.551, 2.146, 12.048], [3.024, 3.19, 13.171], [4.389, 1.691, 10.513], [12.69, 3.725, 13.271], [11.638, 8.109, 11.949], [5.38, 4.742, 13.958], [12.492, 1.859, 8.29], [2.582, 1.776, 8.191], [13.631, 8.797, 14.0], [12.769, 9.756, 9.89], [8.258, 2.614, 8.782], [1.562, 7.841, 9.083], [9.357, 1.299, 5.955], [12.457, 0.364, 10.7], [8.053, 12.768, 13.251], [3.22, 8.726, 4.028], [7.688, 3.152, 13.07], [6.061, 0.775, 13.097], [2.296, 12.706, 1.516], [2.926, 4.828, 10.882], [6.047, 11.38, 11.207], [7.315, 11.577, 1.535], [1.132, 6.829, 11.767], [5.934, 9.481, 6.84], [10.635, 8.181, 7.695], [9.857, 9.999, 5.628], [10.742, 11.739, 10.616], [12.297, 11.376, 0.154], [0.322, 1.664, 12.176], [9.567, 13.619, 3.734], [0.566, 10.98, 11.601], [10.718, 4.24, 9.192], [0.641, 3.459, 9.494], [8.784, 1.412, 1.82], [8.243, 11.727, 7.243], [0.895, 12.916, 9.552], [8.308, 10.276, 9.769], [8.046, 6.683, 0.863], [12.882, 5.538, 11.024], [5.627, 1.597, 1.576], [9.013, 6.12, 10.752]], "Se": [[12.587, 11.855, 6.764], [0.88, 5.675, 7.702], [2.809, 1.341, 1.692], [11.132, 2.943, 5.11], [7.25, 8.267, 12.638], [4.447, 7.308, 6.115], [1.587, 4.834, 0.545], [4.745, 4.248, 3.916], [3.472, 8.609, 13.439], [0.955, 2.942, 4.956], [5.193, 14.18, 7.104], [7.556, 8.879, 4.865], [1.706, 6.573, 3.57], [4.821, 11.061, 5.007], [5.439, 7.79, 2.347], [3.066, 11.789, 8.594], [10.235, 5.422, 0.022], [13.04, 1.378, 1.656], [1.102, 9.418, 5.838], [4.039, 3.923, 7.625], [4.19, 8.055, 9.591], [7.788, 5.235, 6.825], [12.114, 8.276, 3.943], [8.802, 5.838, 3.346], [8.476, 0.328, 9.982], [1.406, 13.126, 4.333], [7.267, 2.265, 4.711], [9.432, 8.849, 1.458], [1.66, 9.937, 1.763], [12.673, 4.939, 2.592], [12.181, 11.68, 2.765], [3.695, 12.583, 13.408]]}}, "structure_relaxed_by_dft": {"cubic_cell_side_angstrom": 14.427, "positions_angstrom": {"In": [[6.105, 2.461, 7.232], [2.986, 4.762, 5.186], [3.425, 10.576, 11.504], [5.983, 9.839, 0.18], [5.888, 13.885, 9.651], [6.505, 14.165, 4.711], [10.703, 3.705, 2.638], [3.968, 5.948, 1.829], [10.87, 5.498, 6.733], [6.747, 6.292, 4.818], [12.014, 7.356, 1.521], [12.395, 0.043, 3.955], [2.702, 11.755, 6.213], [14.294, 12.922, 13.796], [9.574, 9.879, 13.338], [2.414, 0.159, 11.649], [4.695, 7.224, 12.275], [0.557, 2.897, 2.338], [3.333, 0.992, 4.25], [14.214, 10.168, 3.804]], "Sb": [[10.779, 13.339, 8.319], [6.93, 4.376, 10.854], [5.446, 13.263, 2.25], [13.984, 14.224, 6.365], [13.265, 6.342, 5.234], [8.123, 7.592, 8.642], [10.525, 0.131, 14.274], [10.582, 2.14, 12.123], [3.103, 3.266, 13.508], [4.375, 1.763, 10.419], [12.586, 3.837, 13.46], [11.734, 8.147, 12.182], [5.361, 4.997, 13.988], [12.825, 2.096, 8.449], [2.57, 1.967, 8.162], [13.62, 8.998, 14.245], [12.716, 9.791, 10.022], [8.325, 2.694, 8.955], [1.426, 7.872, 9.552], [9.458, 1.375, 6.104], [12.692, 0.343, 10.656], [8.238, 13.154, 13.181], [3.194, 8.855, 4.036], [8.065, 3.253, 13.204], [6.364, 0.93, 13.091], [2.151, 12.924, 1.167], [2.931, 4.905, 11.193], [6.138, 11.63, 11.33], [7.723, 11.843, 1.254], [1.137, 6.781, 12.202], [6.038, 9.627, 6.787], [10.772, 8.348, 7.968], [10.044, 10.243, 5.935], [10.759, 11.847, 10.913], [12.056, 11.433, 0.359], [14.422, 1.196, 12.765], [9.537, 13.86, 3.92], [0.56, 11.166, 11.53], [11.031, 4.27, 9.426], [0.695, 3.66, 9.613], [8.993, 1.412, 1.914], [8.359, 11.958, 7.49], [0.994, 13.182, 9.563], [8.375, 10.439, 9.933], [8.014, 6.721, 1.067], [13.021, 5.667, 11.22], [6.063, 1.482, 1.427], [9.17, 6.147, 10.861]], "Se": [[12.753, 11.986, 7.04], [0.84, 5.717, 8.009], [2.427, 1.112, 1.547], [11.19, 3.073, 5.285], [7.273, 8.345, 12.827], [4.716, 7.378, 6.21], [1.506, 4.679, 0.637], [5.123, 4.38, 3.692], [3.58, 9.128, 13.805], [1.198, 2.843, 4.896], [5.293, 14.376, 7.056], [7.841, 9.033, 5.013], [1.938, 6.573, 3.55], [4.942, 11.229, 4.983], [5.861, 7.974, 2.297], [3.175, 11.942, 8.697], [10.672, 5.282, 0.252], [12.762, 1.619, 1.855], [1.326, 9.48, 5.899], [4.036, 4.089, 7.549], [4.042, 8.366, 9.9], [8.124, 5.353, 6.926], [12.209, 8.439, 4.13], [8.925, 5.756, 3.359], [8.447, 0.333, 10.027], [1.404, 13.276, 4.58], [7.35, 2.405, 4.887], [9.621, 8.743, 1.447], [1.557, 9.772, 2.006], [13.033, 5.167, 2.919], [12.376, 11.85, 2.976], [3.682, 13.054, 13.436]]}}, "structure_as_vasp_had_left_it": {"cubic_cell_side_angstrom": 14.398, "positions_angstrom": {"In": [[6.181, 2.424, 7.12], [2.771, 4.891, 5.429], [3.251, 10.478, 11.656], [5.909, 9.64, 0.324], [5.85, 13.831, 9.61], [6.84, 13.599, 5.071], [10.473, 3.742, 2.494], [3.899, 5.77, 1.951], [10.651, 5.776, 6.563], [6.563, 6.188, 4.778], [11.92, 7.35, 1.488], [12.425, 0.444, 4.068], [2.614, 11.693, 6.24], [14.008, 13.723, 14.352], [9.644, 10.035, 13.484], [2.469, 0.011, 11.576], [4.922, 7.13, 12.139], [0.736, 2.955, 2.342], [3.412, 1.078, 4.462], [14.268, 10.094, 3.76]], "Sb": [[10.731, 13.298, 8.281], [6.968, 4.439, 10.683], [5.443, 13.309, 2.54], [13.998, 14.198, 6.376], [13.147, 6.079, 5.074], [8.077, 7.702, 8.7], [10.532, 0.033, 13.958], [10.625, 2.177, 11.986], [3.073, 3.24, 13.326], [4.376, 1.768, 10.506], [12.724, 3.773, 13.283], [11.734, 8.197, 12.249], [5.379, 4.854, 13.971], [12.848, 2.31, 8.189], [2.609, 1.939, 8.199], [13.699, 8.936, 14.291], [12.866, 9.831, 10.124], [8.389, 2.627, 8.871], [1.553, 7.936, 9.409], [9.524, 1.276, 5.993], [12.58, 0.568, 10.462], [8.014, 12.981, 13.152], [3.213, 8.792, 4.095], [7.754, 3.288, 13.166], [6.164, 0.843, 13.201], [2.144, 13.137, 1.334], [2.971, 5.015, 11.085], [6.021, 11.561, 11.309], [7.542, 11.77, 1.342], [1.122, 6.854, 12.05], [6.021, 9.497, 6.824], [10.692, 8.446, 7.869], [9.944, 10.195, 5.725], [10.783, 11.749, 10.853], [12.219, 11.396, 0.445], [0.084, 1.517, 12.393], [9.777, 13.725, 3.797], [0.411, 11.215, 11.82], [11.035, 4.376, 9.165], [0.72, 3.762, 9.503], [9.164, 1.259, 1.761], [8.312, 11.976, 7.294], [0.874, 13.02, 9.633], [8.319, 10.471, 9.877], [8.159, 6.591, 0.985], [12.984, 5.698, 11.084], [6.196, 1.471, 1.59], [9.224, 6.191, 10.845]], "Se": [[12.627, 11.978, 6.931], [0.921, 5.783, 7.801], [2.753, 1.311, 1.625], [11.259, 2.939, 5.042], [7.348, 8.372, 12.822], [4.617, 7.285, 6.306], [1.644, 4.8, 0.594], [4.897, 4.219, 3.863], [3.573, 8.79, 13.785], [1.096, 2.865, 4.955], [5.129, 14.374, 7.088], [7.714, 8.959, 4.922], [1.817, 6.575, 3.599], [4.875, 11.132, 5.037], [5.607, 7.821, 2.44], [3.082, 11.93, 8.752], [10.471, 5.374, 0.104], [13.078, 1.43, 1.699], [1.215, 9.453, 5.97], [4.114, 4.023, 7.618], [4.126, 8.453, 9.863], [8.004, 5.292, 6.863], [12.278, 8.319, 4.104], [8.825, 5.661, 3.385], [8.42, 0.285, 10.027], [1.428, 13.297, 4.58], [7.376, 2.133, 4.79], [9.526, 8.724, 1.563], [1.768, 9.89, 2.031], [12.907, 5.014, 2.693], [12.417, 11.792, 3.021], [3.567, 12.947, 13.525]]}}, "notes_on_the_results": {"why_null": "Values of youngs_modulus_gpa, bulk_modulus_gpa and shear_modulus_gpa that aren't known to be sound are left out."}, "run_times": ["melt and quench on a learned NEP in LAMMPS, and an anneal on PET-MAD-S 1.6, 6 runs (100 atoms): 718 to 1,054 s each on 4 vCPUs (Intel Xeon).", "r²SCAN+rVV10 relaxation in our DFT code, 6 runs (100 atoms): 172 to 511 s each on 8 vCPUs (AMD EPYC, Intel Xeon).", "r²SCAN optical spectrum and HSE06 levels in our DFT code, 6 runs (100 atoms): 118 to 199 s each on 16 vCPUs (AMD EPYC, Intel Xeon)."]}